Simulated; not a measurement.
{"formula": "Sc3AlB4", "space_group": "Pmmm", "property": "plasma frequency and Fermi velocity", "method": {"name": "r²SCAN", "program": "The DFT code and BoltzTraP2 26.3.1", "known_error": "In our tests on 28 metals, its plasma frequencies missed the measured ones by 13% in the median and were mostly too high, most of all in the magnets Fe and FeSn, at 1.7 and 2.6 times the measured."}, "notes": ["BoltzTraP2 interpolated the bands from 360 irreducible k-points. The sums over the Fermi surface are at 300 K, without spin–orbit coupling. The plasma frequency is Drude's, unscreened. All electrons are taken to have one mean free path λ, which isn't calculated. Correlations that make electrons heavier are left out."], "values": {"plasma_frequency_eV": 3.94, "rms_fermi_velocity_1e5_m_per_s": 5.31, "resistivity_times_mean_free_path_1e-16_ohm_m2": 17.5, "lowest_plasma_frequency_eV": 3.37, "highest_plasma_frequency_eV": 4.89, "resistivity_times_mean_free_path_along_best_axis_1e-16_ohm_m2": 11.0, "resistivity_times_mean_free_path_along_worst_axis_1e-16_ohm_m2": 26.8}, "structure": {"cell": {"a": 3.159, "b": 3.566, "c": 8.635}, "sites": [["Sc", "1a", 0, 0, 0], ["Sc", "2s", 0.5, 0, 0.3093], ["Al", "1g", 0, 0.5, 0.5], ["B", "2r", 0, 0.5, 0.2054], ["B", "2t", 0.5, 0.5, 0.1057]], "relaxed_in": "r²SCAN", "starting_structure": "a calculated one from the Open Quantum Materials Database"}, "ground_state": {"method": "r²SCAN", "program": "dft", "energy_above_hull_meV_per_atom": 36, "magnetic_order": "none"}, "notes_on_the_results": {"notes": ["The plasma frequency is 4.89 eV along a, 3.37 along b and 3.37 along c, with a root mean square of 3.94. On their own k-mesh, these sums have 0.26 states per eV and atom at the Fermi level.", "The resistivity times λ is 11.0 × 10⁻¹⁶ Ω m² along a, 23.3 along b and 26.8 along c, with a harmonic mean of 17.5."]}, "run_times": {"this_property": ["r²SCAN single point with band energies (8 atoms, 432 k-points, bands at 140 k-points): 11 s on 4 vCPUs (AMD EPYC).", "r²SCAN single point with band energies, 2 runs (8 atoms, 432 k-points): 6 s (bands at 360 k-points) and 6 s (bands at 320 k-points) on 16 vCPUs (AMD EPYC).", "BoltzTraP2, band interpolation and Boltzmann transport, 2 runs (8 atoms, 4 bands): 6 s (140 irreducible k-points) and 7 s (360 irreducible k-points) on 4 vCPUs (AMD EPYC).", "Together these used 4.8 vCPU-minutes."]}}